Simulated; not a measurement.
{"formula": "CdZn4Se5", "space_group": "I-4m2", "property": "point defect", "of": {"defect": "interstitial Se"}, "method": {"name": "r²SCAN supercell at one k-point, searched from several starting structures in PBEsol, corrected for its size, and set against HSE06's band edges", "program": "VASP 6.6.1, with our DFT code for the band edges and the permittivity, and pydefect 0.10.1 for the correction", "known_error": "This sort of defect wasn't checked systematically, but donors' levels deeper than 0.1 eV were 0.4 eV from measured ones on average, and anion vacancies' 0.6 eV; formation energies were 0.5 eV off for Schottky and Frenkel pairs, nearly all in halides, and a like calculation of neutral oxygen vacancies was 0.8 eV off."}, "notes": ["Charges from +2 to −2 were calculated, in a supercell of 90 atoms whose images lie 12.2 Å apart. There, at one mean-value k-point, away from Γ, VASP relaxed 16 defect structures with PBEsol, and then, with r²SCAN, the best at each charge that the defect held. A relaxation stops, often at its first step in the second functional, once it is predicted to gain under 4 meV more in the first or 8 meV in the second, and that gain is counted. One that runs out of steps may have up to 50 meV left. The size correction (after Kumagai and Oba) uses a static permittivity of 9.6 to 9.8 by axis.", "The remaining notes are on the crystal's structure and ground state.", "The gap in r²SCAN is typically 20 to 30% too narrow, by our tests."], "caution": "Some of these results are doubtful; see the notes after them.", "structure": {"cell": {"a": 4.057, "c": 28.986}, "sites": [["Cd", "2a", 0, 0, 0], ["Zn", "4e", 0, 0, 0.2019], ["Zn", "4e", 0, 0, 0.3944], ["Se", "2c", 0, 0.5, 0.25], ["Se", "4f", 0, 0.5, 0.0578], ["Se", "4f", 0, 0.5, 0.6537]], "relaxed_in": "r²SCAN", "starting_structure": "a calculated one from the Materials Project"}, "values": {"host_band_gap_eV": 2.11, "stable_charges": [1, 0], "transition_levels": [{"charges": "+1/0", "above_valence_band_eV": 0.27, "below_conduction_band_eV": 1.84}], "formation_energy_with_fermi_level_at_valence_band_top_eV": {"+2": 1.87, "+1": 1.36, "0": 1.62, "-2": 6.79}, "formation_energy_with_fermi_level_in_mid_gap_eV": 1.62, "growth_for_these_energies": {"favours_the_defect": "most", "chemical_potentials_from_elements_at_0_K_eV": {"Se": 0.0}, "in_equilibrium_with": ["the phases into which the crystal would decompose, in its place", "elemental Se"]}, "opposite_growth": {"chemical_potentials_from_elements_at_0_K_eV": {"Se": -1.53}, "in_equilibrium_with": ["the phases into which the crystal would decompose, in its place", "elemental Cd", "solid CdSe from the Materials Project"], "adds_to_formation_energy_eV": 1.53}, "unpaired_electrons": {"+1": 1, "0": 0}, "capture_of_a_carrier": {"charge_before": 1, "captures": "electron", "zero_phonon_line_eV": 1.84, "relaxation_energy_eV": 0.23, "mean_phonon_energy_meV": 24, "huang_rhys_factor": 9.4, "classical_barrier_to_nonradiative_capture_eV": 2.87, "emission_peak_if_radiative_eV": 1.62, "emission_width_at_300_K_eV": 0.26}}, "ground_state": {"method": "r²SCAN", "program": "our DFT code", "energy_above_hull_meV_per_atom": 9, "magnetic_order": "none"}, "notes_on_the_results": {"notes": ["Aligned by the mean electrostatic potential, HSE06's valence-band top lies 0.32 eV below r²SCAN's, and its conduction-band bottom 0.21 eV above r²SCAN's, whose gap is 1.59 eV with the supercell's settings. Unless it is said below, a deep level stays put while those edges move, so its depth changes by that edge's shift.", "No negative state was found to be stable in the gap (though the crossing (0/−2) lies only 0.47 eV inside the conduction band).", "At a charge of 0, it has 1 Zn at 2.37 Å, 1 Se at 2.43 Å and 2 Cd at 2.81 Å, and one Se atom has moved 1.4 Å away from it. At a charge of +1, with one unpaired electron and 69% of the atoms' spin on two Se, it has 1 Se at 2.34 Å and 1 Zn at 2.42 Å, and one Se atom has moved 1.3 Å away from it.", "At a charge of +2 it or the atoms near it can rearrange, but the best such structure that was found misses being stable by 0.51 eV where it comes nearest: it has 3 Se at 2.48 to 2.67 Å, 2 Zn at 2.79 Å and 1 Cd at 2.81 Å.", "These energies put the crystal 9 meV per atom above its competing phases of other formulas, which is within the functional's error, so it is taken as level with them, which narrows the chemical potentials' range or fixes them.", "At a charge of +1 the defect can capture an electron from the conduction-band bottom, which frees 1.84 eV. The atoms then move, by 2.5 amu^½ Å in mass-weighted distance, and give 0.23 eV to phonons, so the emission peaks at 1.62 eV. Of that relaxation, 0.08 eV is the correction for the cell's size, mostly for the ions' polarisation beyond it. The motion and its forces are only those within the cell. By the forces that set off that motion, the phonons' mean energy is 24 meV, and so the Huang–Rhys factor is 9.4. That makes the band 0.17 eV wide at half its height in the cold, and 0.26 eV at 300 K. The two states' parabolas cross 2.9 eV up, which is the classical barrier to capture without light. Any error in HSE06's gap passes into these energies. Stiff modes rule the phonons' mean energy, so the Huang–Rhys factor is a lower bound. In our tests in GaN, this method's emission peaks were 0.15 to 0.9 eV too low.", "With the Fermi level at the valence-band top, the formation energy is 4.96 eV at a charge of −1. By these runs that charge is never stable, and in a larger cell the defect may not keep it.", "The level (+1/0) lies inside r²SCAN's own valence band, and would leave the gap if it moved with that edge to HSE06's. Each charge's spin was chosen at a k-point that splits degenerate levels, and in PBEsol unless another came close there, so a higher one may be the true one. Only its likeliest places were calculated, so a lower one may have been missed. Only the nearest neighbours are listed, so longer bonds may be left out.", "The remaining notes are on the crystal's structure and ground state.", "Learned potentials relaxed some other structures of this formula and put them higher, and DFT didn't calculate them, so one may still be lower."]}, "run_times": {"this_property": ["Our DFT code, r²SCAN single point (10 atoms, 49 k-points): 10 s on 4 vCPUs (AMD EPYC).", "Our DFT code, HSE06 single point with band energies (10 atoms, 49 k-points, bands at 1 k-point): 58 s on 16 vCPUs (AMD EPYC).", "Our DFT code, r²SCAN single point with band energies (10 atoms, 81 k-points, bands at 4 k-points): 14 s on 4 vCPUs (AMD EPYC).", "Our DFT code, r²SCAN DFPT Γ-point phonons, permittivity and Born charges with their ground state (10 atoms, 81 k-points, 200-point k-mesh for the density and further k-points of its own for the field's response): 99 s on 16 vCPUs (AMD EPYC).", "pydefect, finite-size charge corrections, 16 runs: 2 to 3 s each on 4 vCPUs, summing to 35 s.", "Its runs, timed or not, include those on the perfect crystal, and any on an element, but not those behind its hull of competing phases."]}}